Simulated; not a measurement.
{"formula": "La3ZnAlS7", "space_group": "P6_3", "property": "band gap under pressure", "method": {"name": "r²SCAN, from cells of slightly less and more volume with the shape and atoms relaxed, at 0 K", "program": "dft", "known_error": "In our tests of r²SCAN on nine mostly stiff crystals without moments, the gap's dE/d ln V was on average 1.0 eV from the measured one and its dE/dP 7 meV per GPa, though a soft crystal's error per GPa can be many times that."}, "notes": ["The remaining notes are on the crystal's structure and ground state.", "A crystal with this formula and space group has been made, but this one began from another, predicted structure, and needn't have the same arrangement of atoms.", "The gap in r²SCAN is typically 20 to 30% too narrow, by our tests."], "values": {"gap_slope_with_pressure_meV_per_GPa": -43.5, "gap_slope_with_log_volume_eV": 2.5, "least_direct_gap_slope_with_log_volume_eV": 2.35, "hydrostatic_bulk_modulus_GPa": 57.4}, "structure": {"cell": {"a": 10.273, "c": 6.124}, "sites": [["La", "6c", 0.1381, 0.3753, 0], ["Zn", "2a", 0, 0, 0.0659], ["Al", "2b", "1/3", "2/3", 0.419], ["S", "2b", "1/3", "2/3", 0.7825], ["S", "6c", 0.0931, 0.2487, 0.5348], ["S", "6c", 0.1036, 0.5829, 0.2726]], "relaxed_in": "r²SCAN", "starting_structure": "a calculated one from the Alexandria database"}, "ground_state": {"method": "r²SCAN", "program": "dft", "energy_above_hull_meV_per_atom": 7, "band_gap_eV": 2.73, "magnetic_order": "none"}, "notes_on_the_results": {"notes": ["With 2% less and more volume (steps of 0.02 in ln V), and the shape and atoms relaxed, the pressure changes by +1.23 and −1.06 GPa, which is a bulk modulus of 57.4 GPa. Each 1% of volume changes a by 0.20% and c by 0.60%.", "The r²SCAN gap changes by −48 meV when squeezed and by +52 meV when stretched, so dE/d ln V is 2.50 eV and dE/dP is −43.5 meV per GPa.", "The least direct gap changes by −50 meV when squeezed and by +44 meV when stretched, so its dE/d ln V is 2.35 eV and its dE/dP is −40.9 meV per GPa."]}, "run_times": {"this_property": ["r²SCAN relaxation in a fixed cell, 7 runs (24 atoms, 96 k-points): from 21 s (3 steps) to 34 s (5 steps) on 16 vCPUs (AMD EPYC), summing to 3.1 min.", "r²SCAN single point with band energies, 3 runs (24 atoms, 36 k-points, bands at 35 k-points): 19 to 29 s each on 16 vCPUs (AMD EPYC), summing to 72 s.", "Together these used 69 vCPU-minutes."]}}